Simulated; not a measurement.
{"formula": "Ni2HfGa", "space_group": "Fm-3m", "property": "Raman spectrum", "method": {"name": "harmonic modes at Γ, from force constants by perturbation theory in r²SCAN", "program": "The DFT code, with our own scripts for the modes and their symmetries", "known_error": "In our tests on 8 metals, half of 23 measured Raman lines were met within 2.1%, but three were 13 to 15% off."}, "notes": ["The lines' areas aren't calculated.", "The k-points can move a metal's low modes far: in our tests a denser mesh raised one by half in one metal, and made a large imaginary one real in another.", "The values leave out spin–orbit coupling.", "The remaining notes are on the crystal's structure and ground state.", "A real form can lie above another if it is made at high pressure or temperature. DFT can also misrank two forms, as r²SCAN puts rutile above anatase, and hcp Co above bcc."], "caution": "Some of these results are doubtful; see the notes after them.", "structure": {"cell": {"a": 6.024}, "sites": [["Ni", "8c", 0.25, 0.25, 0.25], ["Hf", "4a", 0, 0, 0], ["Ga", "4b", 0.5, 0.5, 0.5]], "relaxed_in": "r²SCAN", "starting_structure": "a measured one from the Crystallography Open Database"}, "values": {"lines_allowed_by_symmetry": 1, "strongest_line_cm-1": 104, "strongest_line_percent_of_area": null, "strongest_line_efficiency_1e-9_per_cm_per_sr": null, "total_efficiency_1e-9_per_cm_per_sr": null, "lines": [{"frequency_cm-1": 104, "symmetry": "T2g", "kinetic_energy_and_motion": "Ni 100%"}], "optical_modes_by_where_symmetry_allows_them": {"Raman": "T2g", "infrared": "2T1u"}}, "ground_state": {"method": "r²SCAN", "program": "dft", "energy_above_hull_meV_per_atom": 56, "magnetic_order": "none"}, "notes_on_the_results": {"notes": ["In r²SCAN the crystal has no gap, so any laser would be in resonance.", "A separate calculation of its harmonic spectrum, by frozen waves, found no imaginary mode at its own wavevectors.", "The remaining notes are on the crystal's structure and ground state.", "The crystal lies 56 meV per atom above another structure of this formula, one from Alexandria in space group P6_3/mmc."]}, "run_times": {"this_property": ["r²SCAN DFPT Γ-point phonons with their ground state (4 atoms, 16×16×16 k-mesh): 3.2 min on 16 vCPUs (AMD EPYC)."]}}